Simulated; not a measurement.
{"formula": "Ba3Te2O9", "space_group": "P6_3/mmc", "property": "lattice thermal conductivity", "of": {"temperature_K": 600}, "method": {"name": "the phonons' Boltzmann equation with three-phonon, four-phonon and isotope scattering, and wave-like tunnelling between branches, on forces from r²SCAN", "program": "The DFT code, phono3py 4.13 and FourPhonon 1.3, with our own scripts for the force constants", "known_error": "In our test of r²SCAN near 300 K on 7 crystals with such strongly damped phonons, it was typically a factor of 1.4 from the measured value, and mostly too low."}, "notes": ["The conductivity is a mean over directions, for the perfect lattice as it is at 0 K, whether or not that survives to this temperature.", "The force constants were fitted to the forces in 46 randomly displaced supercells, with Born charges found by perturbation theory with r²SCAN.", "The strongest bonds set the cubic forces' share, which says little of a loosely held atom.", "The carriers' medians are weighted by the heat that each mode carries, and that of the free path needn't be the product of the other two. These medians follow whichever modes still carry the heat, so more scattering can raise them.", "Branches are counted from the lowest at each wavevector.", "The phonons' mesh has 243 wavevectors, and a listed mode's share of the heat is that of all its equivalent wavevectors together. The modes nearest Γ also stand for the longer waves that the mesh misses, so their shares, and those of the lowest frequencies, depend on the mesh. The four-phonon rates are sampled at random, so the lifetime and share of a mode that is scattered mostly that way can be far off.", "Tunnelling between branches is in the conductivity, and is left out of the shares of the heat and of the medians.", "The grains' walls are taken to scatter every phonon. The values by axis within one grain have the bulk crystal's tunnelling.", "An element's sites are numbered in the order in which the structure lists them.", "Wavevectors q are in the reciprocal axes of the conventional cell.", "The values leave out spin–orbit coupling.", "The remaining notes are on the crystal's structure and ground state.", "The gap in r²SCAN is typically 20 to 30% too narrow, by our tests."], "caution": "Some of these results are doubtful; see the notes after them.", "values": {"conductivity_W_per_m_K": 1.2, "conductivity_by_axis_W_per_m_K": {"a": 1.1, "b": 1.1, "c": 1.4}, "isotopically_pure_conductivity_W_per_m_K": 1.2, "conductivity_in_100_nm_grains_W_per_m_K": 1.1, "conductivity_by_axis_within_one_100_nm_grain_W_per_m_K": {"a": 1.1, "b": 1.1, "c": 1.2}, "frequency_below_which_heat_is_carried_in_100_nm_grains_cm-1": {"50%": 61, "90%": 360}, "percent_of_heat_by_the_lowest_three_branches_in_100_nm_grains": 38, "lattice_thermal_diffusivity_mm2_per_s": 0.49, "isochoric_heat_capacity_MJ_per_m3_K": 2.52, "heat_carriers": {"median_free_path_nm": 4.2, "median_speed_km_per_s": 2.2, "median_lifetime_ps": 2.2, "percent_of_heat_capacity_that_carries_half_the_heat": 1.4}, "frequency_below_which_heat_is_carried_cm-1": {"50%": 52, "90%": 347}, "percent_of_heat_by_frequency_cm-1": {"0 to 50": 50, "50 to 100": 20, "100 to 150": 10, "150 to 200": 3, "200 to 250": 2, "250 to 300": 2, "300 to 350": 4, "350 to 400": 3, "400 to 450": 1, "450 to 500": 1, "over 500": 4}, "percent_of_heat_by_branch": {"1": 13, "2": 18, "3": 9, "4": 4, "5": 11, "6": 1, "7 to 84": 43}, "modes_that_carry_the_most_heat": [{"branch": 2, "at": "q = (1/9, 0, 1/3)", "equivalent_wavevectors": 12, "frequency_cm-1": 28, "speed_km_per_s": 2.5, "lifetime_ps": 11, "percent_of_heat": 6.3}, {"branch": 3, "at": "q = (1/9, 0, 0)", "equivalent_wavevectors": 6, "frequency_cm-1": 34, "speed_km_per_s": 4.6, "lifetime_ps": 5.8, "percent_of_heat": 5.9}, {"branch": 5, "at": "q = (0, 0, 1/3)", "equivalent_wavevectors": 2, "frequency_cm-1": 33, "speed_km_per_s": 4.1, "lifetime_ps": 15, "percent_of_heat": 5.4}, {"branch": 5, "at": "q = (1/9, 0, 1/3)", "equivalent_wavevectors": 12, "frequency_cm-1": 43, "speed_km_per_s": 3.8, "lifetime_ps": 3.8, "percent_of_heat": 4.9}, {"branch": 2, "at": "q = (1/9, 0, 0)", "equivalent_wavevectors": 6, "frequency_cm-1": 19, "speed_km_per_s": 2.5, "lifetime_ps": 13, "percent_of_heat": 3.7}, {"branch": 1, "at": "q = (1/9, 0, 1/3)", "equivalent_wavevectors": 12, "frequency_cm-1": 24, "speed_km_per_s": 2.2, "lifetime_ps": 5.9, "percent_of_heat": 2.7}, {"branch": 1, "at": "q = (1/9, 0, 0)", "equivalent_wavevectors": 6, "frequency_cm-1": 14, "speed_km_per_s": 1.9, "lifetime_ps": 12, "percent_of_heat": 2.0}, {"branch": 1, "at": "q = (1/9, 1/9, 1/3)", "equivalent_wavevectors": 12, "frequency_cm-1": 36, "speed_km_per_s": 2.4, "lifetime_ps": 4.1, "percent_of_heat": 1.7}], "heat_capacity_weighted_anharmonic_linewidth_percent_of_frequency": 6.2, "cubic_forces_at_classical_thermal_displacements_percent_of_harmonic": 20, "four_phonon_percent_of_heat_carrying_phonons_scattering": 17, "tunnelling_percent_of_conductivity": 31}, "structure": {"cell": {"a": 5.88, "c": 14.359}, "sites": [["Ba", "2c", "1/3", "2/3", 0.25], ["Ba", "4f", "1/3", "2/3", 0.5608], ["Te", "4e", 0, 0, 0.1495], ["O", "6h", 0.8572, 0.7144, 0.25], ["O", "12k", 0.1634, 0.3268, 0.0911]], "relaxed_in": "r²SCAN", "starting_structure": "a measured one from the Crystallography Open Database"}, "ground_state": {"method": "r²SCAN", "program": "dft", "energy_above_hull_meV_per_atom": 0, "magnetic_order": "none"}, "notes_on_the_results": {"notes": ["The conductivity would be 17% higher without four-phonon scattering, and unchanged in the relaxation-time approximation.", "Our own correction for the longest sound waves, which phono3py's mesh samples poorly, gives 9% of the conductivity.", "Tunnelling isn't calculated again for the mean values without four-phonon scattering, with one isotope of each element and in grains, but is held at 0.38 W/(m K).", "By the fitted force constants, the lowest optical mode at Γ is 51 cm⁻¹, moving the atoms mostly perpendicular to c, with 73% of its kinetic energy on Ba (73% on Ba2), 15% on Te and 13% on O (12% on O2); and the lowest mode of the waves that double the cell, at A, is 24 cm⁻¹, moving the atoms mostly perpendicular to c, with 52% of its kinetic energy on Ba (36% on Ba2 and 16% on Ba1), 30% on Te and 18% on O (13% on O2). Under 40 cm⁻¹ the fit can be off by tens of cm⁻¹, and can hide a weak instability.", "At 600 K its phonons are strongly damped. Heat then also shifts their frequencies, which is left out, and can change the value by a third or more.", "A separate calculation of its harmonic spectrum, by frozen waves, found no imaginary mode at its own wavevectors."]}, "run_times": {"this_property": ["Drawing of randomly displaced supercells: 3 s on 4 vCPUs (AMD EPYC).", "r²SCAN single point, 50 runs: from 9 s (84 atoms, 3 k-points) to 42 s (140 atoms, 6 k-points) on 16 vCPUs (AMD EPYC), summing to 16 min.", "r²SCAN DFPT permittivity and Born charges with their ground state (28 atoms, 32 k-points, further k-points of its own for the field's response): 25 s on 16 vCPUs (AMD EPYC).", "phono3py and FourPhonon, phonon Boltzmann transport with three-phonon scattering and randomly sampled four-phonon processes, after a fit of force constants to given forces (28 atoms, 243 three-phonon q-points): 3.6 min on 16 vCPUs (AMD EPYC).", "Together these used 5.4 vCPU-hours."]}}